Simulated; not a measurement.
{"what": "the O 1s, Ti 2p and N 1s XPS lines at a defect", "defect": "O in place of N", "place": "1.1 Å inside the electrode from interface 1", "stack": "orthorhombic Hf₀.₅Zr₀.₅O₂ between TiN(111) electrodes with 5.6 more O per nm²", "series": ["XPS lines: The electrode's outermost N site at interface 1, in a stack of orthorhombic Hf₀.₅Zr₀.₅O₂ between TiN(111) electrodes with 5.6 more O per nm², by what takes it", "XPS lines: O in place of N, in a stack of orthorhombic Hf₀.₅Zr₀.₅O₂ between TiN(111) electrodes with 5.6 more O per nm², by its depth"], "model": "The clean cell has 374 atoms and an area of 160 Å², with sides of 15.2 and 10.5 Å. It repeats the electrode and the oxide with no vacuum, so it's a shorted capacitor with two interfaces, whose outer planes of metal are 18.1 Å apart. The electrode is 7 atomic planes of rock-salt TiN(111), ending in Ti. It's strained by +1.6% and +1.3% in the plane, to fit the oxide, which has r²SCAN's lattice. The oxide has 9 O atoms beyond its formula for each interface. Its interior is polarised across the layers, from interface 2 towards interface 1, and its planes of Hf and Zr alternate. From interface 1 to 2, its planes of 12 cations have 20, 24, 25, 24, 24, 24 and 21 O atoms before, between and after them. The oxide's first layer at interface 1 is polarised the other way, which makes a head-to-head wall about 5 Å in, with an extra O atom. The learned potential PET-MAD annealed its faces from 2200 K, with springs that kept the electrode whole and the layers from mixing. r²SCAN took the lowest of 3 such stacks, tried 14 local disturbances on it (none of the last round lowered it by over 0.06 eV), and relaxed its atoms and period. It is one model, and a real interface has many structures. The Zr atoms at the head-to-head wall can trap electrons, which then count in the charge state of a defect beside them.", "method": "XPS binding energies by ΔSCF in VASP 6.6.1, with plane waves to 420 eV and PAW potentials, in the meta-GGA r²SCAN, the meta-GGA LAK and the GGA PBEsol, each self-consistent. A binding energy is the total energy with one core electron taken from one atom, less the ground state's, with the atoms held. The valence electrons relax about the hole. The hole is spherical and has no spin, and the other core electrons are frozen, so there are no multiplets, spin–orbit splittings, satellites or widths. The structures were relaxed beforehand in our DFT code's r²SCAN. The runs have the one k-point (¼, ¼, 0), 0.2 eV of Gaussian smearing and no spin. The electron goes to the Fermi level, so the cell stays neutral. The hole's periodic images are removed by this study's own model of a Gaussian charge between grounded plates, with the oxide's calculated optical permittivity. The metal's electrons screen the hole, partly on its own atom, whose gain is counted in the bands within about 1 eV of the Fermi level. Holes are made only in the metal and within about 5.5 Å of it, since in so small a cell a further one and its images can pull the oxide's conduction band down to the Fermi level. The defect has the lowest form that a search found near its site, from starts that were built by rule or proposed by learned potentials. It's named as it was built, and its bonds show what it became. Only a few of the added and near atoms have a hole. Most near ones were picked for a bond to an added atom or for the largest change of their potential in our DFT code, so they aren't typical. The Fermi level sets its charge. Its own images are removed by that model too, with the static permittivity and a charge that is fitted to the far atoms' levels. The PAW files are Hf_sv_GW, N, O, Ti_sv and Zr_sv. Where mixing didn't settle, a run went on by direct minimisation, and any error from FEXCP is that first try's.", "known_errors": "Against measurements, this study's HSE06 values (r²SCAN's at metals) were off on average by 0.32 eV (28.4%) in 55 shifts of atoms at interfaces or defects (with the right sign in 50 of the 51 of 0.3 eV or more), 0.33 eV (12.1%) in 16 shifts between layers (with the right sign in 16 of the 16 of 0.3 eV or more) and 0.42 eV (42% of a typical shift of 1 eV) in 38 lines counted from another element's or from a metal's Fermi level. Our marks are 25% with nine right signs in ten for each of the first two groups, and 0.5 eV for the third. By those, the first misses. Without GeO₂'s values, whose miss led us to change Ge's PAW file, the first group was 0.29 eV (26.6%) off, and the first misses. 49 more measured values have no calculated one. A measured peak's assignment to a bonding is itself often inferred, and some were measured on another shell, as Ga's and Ge's 3d. Of the shifts in the first two groups, O's 12 were 0.50 eV (32.1%) off. As a test of the frozen core, HSE06's shifts between gas molecules were set against all-electron ΔSCF in PySCF: O 1s was, on average over 15 shifts, 0.02 eV (1%) off; Ti 2p was, in one shift, 0.29 eV (7%) too large; N 1s was, on average over 5 shifts, 0.07 eV (2%) off. The oxide's binding energies include this model's interface dipole, and are probably too high: against 18 measurements, such stacks' barriers for electrons in our DFT code's HSE06 were 0.8 eV off on average (25%) with oxidised interfaces and 1.3 eV (42%) with stoichiometric ones, mostly too low. In r²SCAN, in two stacks on Ru, a 4 × 4 mesh of k-points lowered the metal's line by 0.12 to 0.13 eV, which can be most of a metal atom's shift, and six of the oxide's by up to 0.06 eV (6% of a shift of 1 eV). In four stacks, twice the area moved eight of the oxide's lines by −0.07 to +0.12 eV. It raised most those whose hole draws part of an electron into the oxide, as happens where the barrier is low. ", "notes": ["The oxide's first layer at interface 1 is polarised the other way, which makes a head-to-head wall about 5 Å in, with an extra O atom. The Zr atoms at the head-to-head wall can trap electrons, which then count in the charge state of a defect beside them.", "No value is given where the hole and its periodic images pull an empty level of the oxide down to the Fermi level, and so draw electrons from the metal, which sudden photoemission need not do. That is so in r²SCAN, LAK and PBEsol for O186 in the clean stack and O174 in the clean stack."], "conventions": "A shift is positive where the binding energy is higher, and counts from a layer's mean line in the clean stack: O 1s from that of the orthorhombic Hf₀.₅Zr₀.₅O₂ and Ti 2p and N 1s from that of the electrode. A mean line is that of the layer's regular inner atoms, with their mean initial state and the mean screening of up to three of them. In the oxide they are those 3 to 5.5 Å from the metal, which screens them more than it would a thick film, and so unevenly that this zero is uncertain by a few tenths of an eV. A shift's initial-state part is that of the core's Kohn–Sham level in the ground state, and its final-state part is the rest, which comes from how the hole is screened. Each binding energy is calculated as a difference from the same line in a gas, and put on an absolute scale by the measured O 1s at 539.9 eV in H₂O (as given in Huang, J. Chem. Theory Comput., 20, 7990, 2024), Ti 2p₃/₂ at 465.4 eV in TiCl₄ (as given in Kahk, Faraday Discuss., 236, 364, 2022) and N 1s at 405.56 eV in NH₃ (as given in Huang, J. Chem. Theory Comput., 20, 7990, 2024). A shift uses no measured value. Bader charges are our DFT code's, in r²SCAN, without the hole. Atoms keep their numbers in the clean stack. A depth counts from the plane that divides two layers, which an interface's own atoms can lie on either side of. Added atoms follow the last. A change is an atom's binding energy with the defect, less its own in the clean stack. Places in Å count from the defect's centre, with z across the layers.", "mean_lines_of_the_clean_stack": [{"line": "Ti 2p", "layer": "electrode", "inner_atoms": 40, "of_which_a_hole_counts_in_the_mean": 1, "shift_eV": "the zero", "Ti 2p₃/₂ binding energy from the Fermi level, eV": {"r²SCAN": 455.15, "LAK": 455.02, "PBEsol": 455.59}, "standard_deviation_of_their_initial_state_shifts_in_PBEsol_eV": 0.03}, {"line": "N 1s", "layer": "electrode", "inner_atoms": 20, "of_which_a_hole_counts_in_the_mean": 1, "shift_eV": "the zero", "N 1s binding energy from the Fermi level, eV": {"r²SCAN": 396.98, "LAK": 396.9, "PBEsol": 397.24}, "standard_deviation_of_their_initial_state_shifts_in_PBEsol_eV": 0.02}, {"line": "O 1s", "layer": "orthorhombic Hf₀.₅Zr₀.₅O₂", "inner_atoms": 49, "of_which_a_hole_counts_in_the_mean": 1, "shift_eV": "the zero", "O 1s binding energy from the Fermi level, eV": {"r²SCAN": 531.78, "LAK": 531.75, "PBEsol": 531.77}, "standard_deviation_of_their_initial_state_shifts_in_PBEsol_eV": 0.37, "part of the line that is screening by the other layers, in the continuum model, eV": -0.31}], "the_same_atoms_in_the_clean_stack": [{"atom": "Ti84", "place": "2.3 Å into the electrode from the electrode's outer plane at interface 1", "bonds_angstrom": {"N105": 2.08, "N106": 2.104, "N102": 2.105, "N67": 2.152, "N66": 2.153, "N62": 2.162}, "bader_charge": 1.81, "Ti 2p shift, eV": {"r²SCAN": 0.01, "LAK": 0.02, "PBEsol": 0.01}, "parts_of_PBEsol's_shift_eV": {"initial_state": -0.02, "final_state": 0.03}, "Ti 2p₃/₂ binding energy from the Fermi level, eV": {"r²SCAN": 455.16, "LAK": 455.04, "PBEsol": 455.6}}, {"atom": "N101", "place": "1.1 Å into the electrode from the electrode's outer plane at interface 1", "bonds_angstrom": {"Ti138": 2.067, "Ti121": 2.068, "Ti122": 2.083, "Ti83": 2.105, "Ti99": 2.12, "Ti81": 2.13}, "bader_charge": -1.9, "N 1s shift, eV": {"r²SCAN": 0.63, "LAK": 0.64, "PBEsol": 0.58}, "parts_of_PBEsol's_shift_eV": {"initial_state": 0.45, "final_state": 0.13}, "N 1s binding energy from the Fermi level, eV": {"r²SCAN": 397.61, "LAK": 397.54, "PBEsol": 397.82}}], "with_the_defect": [{"place": "1.1 Å into the electrode from the electrode's outer plane at interface 1", "new_bonds_angstrom": {"Ti81–O375": 2.25, "Ti84–O375": 2.24, "Ti85–O375": 2.21, "Ti122–O375": 2.12, "Ti123–O375": 2.12, "Ti127–O375": 2.13}, "atoms_with_a_hole": [{"atom": "O375", "which": "added", "place": "1.1 Å into the electrode from the electrode's outer plane at interface 1", "bonds_angstrom": {"Ti123": 2.115, "Ti122": 2.12, "Ti127": 2.129, "Ti85": 2.215, "Ti84": 2.237, "Ti81": 2.247}, "bader_charge": -1.47, "O 1s shift, eV": {"r²SCAN": 0.25, "LAK": 0.25, "PBEsol": 0.32}, "parts_of_PBEsol's_shift_eV": {"initial_state": 0.95, "final_state": -0.63}, "O 1s binding energy from the Fermi level, eV": {"r²SCAN": 532.03, "LAK": 532.0, "PBEsol": 532.09}}, {"atom": "Ti84", "which": "bonded to the added O", "place": "2.3 Å into the electrode from the electrode's outer plane at interface 1", "bonds_angstrom": {"N66": 2.053, "N105": 2.055, "N106": 2.091, "N67": 2.153, "N62": 2.164, "O375": 2.237}, "bader_charge": 1.82, "Ti 2p shift, eV": {"r²SCAN": 0.1, "LAK": 0.1, "PBEsol": 0.09}, "parts_of_PBEsol's_shift_eV": {"initial_state": 0.11, "final_state": -0.02}, "Ti 2p₃/₂ binding energy from the Fermi level, eV": {"r²SCAN": 455.25, "LAK": 455.12, "PBEsol": 455.68}, "change_eV": {"r²SCAN": 0.09, "LAK": 0.08, "PBEsol": 0.08}, "parts_of_PBEsol's_change_eV": {"initial_state": 0.14, "final_state": -0.06}}, {"atom": "N101", "which": "3.0 Å from the defect's centre", "place": "1.1 Å into the electrode from the electrode's outer plane at interface 1", "bonds_angstrom": {"Ti121": 2.045, "Ti138": 2.06, "Ti122": 2.069, "Ti81": 2.086, "Ti83": 2.096, "Ti99": 2.103}, "bader_charge": -1.93, "N 1s shift, eV": {"r²SCAN": 0.84, "LAK": 0.85, "PBEsol": 0.76}, "parts_of_PBEsol's_shift_eV": {"initial_state": 0.58, "final_state": 0.18}, "N 1s binding energy from the Fermi level, eV": {"r²SCAN": 397.81, "LAK": 397.75, "PBEsol": 398.0}, "change_eV": {"r²SCAN": 0.2, "LAK": 0.21, "PBEsol": 0.18}, "parts_of_PBEsol's_change_eV": {"initial_state": 0.13, "final_state": 0.05}}], "near_atoms_angstrom": {"O375": [0.0, 0.0, 0.0], "Ti123": [-1.58, 0.92, 1.07], "Ti122": [0.04, -1.83, 1.06], "Ti127": [1.57, 0.96, 1.07], "Ti85": [-0.01, 1.82, -1.26], "Ti84": [1.59, -0.96, -1.25], "Ti81": [-1.59, -0.95, -1.27], "O361": [1.5, -0.82, 2.26], "O145": [-0.03, 1.77, 2.33], "N67": [1.52, 0.84, -2.43], "N63": [-1.51, 0.85, -2.46], "N106": [3.02, -0.07, -0.01], "N62": [-0.01, -1.77, -2.46], "N118": [-3.03, -0.03, -0.05], "N103": [-1.51, 2.63, -0.05], "N107": [1.51, 2.63, -0.09], "N101": [-1.51, -2.64, -0.05]}, "PBEsol's initial-state changes of the near atoms' lines, with no hole, eV": {"Ti123 2p": 0.03, "Ti122 2p": 0.03, "Ti127 2p": 0.02, "Ti85 2p": 0.13, "Ti84 2p": 0.14, "Ti81 2p": 0.07, "O361 1s": 0.0, "O145 1s": 0.05, "N67 1s": 0.07, "N63 1s": 0.04, "N106 1s": 0.03, "N62 1s": 0.06, "N118 1s": 0.04, "N103 1s": 0.12, "N107 1s": 0.09, "N101 1s": 0.13}}], "agreement_of_the_functionals_on_the_changes": {"margin": 0.1, "all methods": {"on_each_atom's_sign": {"agree": 1, "disagree": 0, "too_close_to_tell": 1}, "on_each_pair's_order": {"agree": 0, "disagree": 0, "too_close_to_tell": 1}}, "LAK against r²SCAN": {"on_each_atom's_sign": {"agree": 1, "disagree": 0, "too_close_to_tell": 1}, "on_each_pair's_order": {"agree": 1, "disagree": 0}, "mean_difference": 0.0, "mean_absolute_difference_as_percent_of_the_mean_size": 6.9, "mean_absolute_difference_in_changes_between_atoms_as_percent_of_their_mean_size": 18.2}, "PBEsol against r²SCAN": {"on_each_atom's_sign": {"agree": 1, "disagree": 0, "too_close_to_tell": 1}, "on_each_pair's_order": {"agree": 0, "disagree": 0, "too_close_to_tell": 1}, "mean_difference": -0.015, "mean_absolute_difference_as_percent_of_the_mean_size": 10.3, "mean_absolute_difference_in_changes_between_atoms_as_percent_of_their_mean_size": 9.1}}, "median minutes for one hole on 32 CPUs, with each functional starting from the last one's orbitals": {"PBEsol": 22.8, "r²SCAN": 22.9, "LAK": 17.1}, "run_times": ["single points of the ground state in VASP, in PBEsol, then r²SCAN, then LAK, 2 runs (374 atoms): 4,543 to 5,270 s each on 32 vCPUs (AMD EPYC).", "single points with a core hole in VASP, in PBEsol, then r²SCAN, then LAK, 10 runs (374 atoms): 2,807 to 10,112 s each on 32 vCPUs (AMD EPYC, Intel Xeon)."]}